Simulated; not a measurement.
{"series": "Rh on Mo's site in different crystals", "what_changes": "the host, in order of its band gap", "about": "These values are gathered from the members' own records, and the series may have further members that aren't given here. A pair of members is compared in the methods that have both. The methods disagree on it if two put it in opposite orders, each by more than any stated margin, and it's otherwise too close to tell if one is within that margin. Signs are counted likewise. A percentage is null where the mean size is within the margin. Agreement between methods doesn't show that they're right.", "quantities": [{"quantity": "the donor level, at which it stops being positive, in eV below the conduction-band bottom", "methods_and_checks": ["Each member is one guest atom in a supercell at one k-point, corrected for the cell's size, and usually by a larger cell in r²SCAN, which in narrow gaps has four. With VASP its structures were searched for in PBEsol and relaxed in r²SCAN, with rVV10 where that is named. The hybrids HSE06 and DD-RSH-CAM, in our DFT code, start mainly from those and from each other's, and r²SCAN's levels are set against HSE06's band edges, so the three aren't independent. Spin–orbit coupling is left out. Where an element has several sites, members may be on different ones. A value that isn't settled is left out, and the members' own records have further doubts. On 104 measured levels r²SCAN was 14% of the gap off on average, which passed our mark. It missed on 3d metals on a site and in Ge. On 105 measured levels HSE06 was 13% of the gap off on average, which passed our mark. It missed on 3d metals on a site, on interstitials and in Ge. On 98 measured levels DD-RSH-CAM was 16% of the gap off on average, which passed our mark. It missed on 3d metals on a site, on interstitials, in Ge, on single acceptors, on interstitial hydrogen and on 3d metals. The tests of the method as it's run here weren't blind: the calculation, and our rules for which values count, were refined after results on those cases had been seen, though nothing was fitted to them. In earlier blind tests against measurement, all three passed our mark on hydrogen and missed it on single donors, and r²SCAN passed it on 3d metals and missed it on single acceptors. A level in the gap is never negative, so the tally of signs says nothing here."], "members": [{"member": "MoTe2 (P6_3/mmc)", "note": "It isn't settled in HSE06 and DD-RSH-CAM.", "r²SCAN+rVV10": 0.66}, {"member": "MoSe2 (P6_3/mmc)", "r²SCAN+rVV10": 0.84, "HSE06": 0.94, "DD-RSH-CAM": 0.97}, {"member": "MoS2 (P6_3/mmc)", "r²SCAN+rVV10": 1.07, "HSE06": 1.0, "DD-RSH-CAM": 1.08}, {"member": "MoS2 (R3m)", "r²SCAN+rVV10": 1.05, "HSE06": 0.98, "DD-RSH-CAM": 1.06}], "agreement": {"margin": 0.05, "all methods": {"on_each_member's_sign": {"agree": 3, "disagree": 0}, "on_each_pair's_order": {"agree": 1, "disagree": 0, "too_close_to_tell": 2}}, "HSE06 against r²SCAN+rVV10": {"on_each_member's_sign": {"agree": 3, "disagree": 0}, "on_each_pair's_order": {"agree": 1, "disagree": 0, "too_close_to_tell": 2}, "mean_difference": -0.0133, "mean_absolute_difference_as_percent_of_the_mean_size": 8.1, "mean_absolute_difference_in_changes_between_members_as_percent_of_their_mean_size": 73.9}, "DD-RSH-CAM against r²SCAN+rVV10": {"on_each_member's_sign": {"agree": 3, "disagree": 0}, "on_each_pair's_order": {"agree": 2, "disagree": 0, "too_close_to_tell": 1}, "mean_difference": 0.05, "mean_absolute_difference_as_percent_of_the_mean_size": 5.1, "mean_absolute_difference_in_changes_between_members_as_percent_of_their_mean_size": 52.2}}}, {"quantity": "the acceptor level, at which it turns negative, in eV above the valence-band top", "methods_and_checks": ["Each member is one guest atom in a supercell at one k-point, corrected for the cell's size, and usually by a larger cell in r²SCAN, which in narrow gaps has four. With VASP its structures were searched for in PBEsol and relaxed in r²SCAN, with rVV10 where that is named. The hybrids HSE06 and DD-RSH-CAM, in our DFT code, start mainly from those and from each other's, and r²SCAN's levels are set against HSE06's band edges, so the three aren't independent. Spin–orbit coupling is left out. Where an element has several sites, members may be on different ones. A value that isn't settled is left out, and the members' own records have further doubts. On 104 measured levels r²SCAN was 14% of the gap off on average, which passed our mark. It missed on 3d metals on a site and in Ge. On 105 measured levels HSE06 was 13% of the gap off on average, which passed our mark. It missed on 3d metals on a site, on interstitials and in Ge. On 98 measured levels DD-RSH-CAM was 16% of the gap off on average, which passed our mark. It missed on 3d metals on a site, on interstitials, in Ge, on single acceptors, on interstitial hydrogen and on 3d metals. The tests of the method as it's run here weren't blind: the calculation, and our rules for which values count, were refined after results on those cases had been seen, though nothing was fitted to them. In earlier blind tests against measurement, all three passed our mark on hydrogen and missed it on single donors, and r²SCAN passed it on 3d metals and missed it on single acceptors. A level in the gap is never negative, so the tally of signs says nothing here."], "members": [{"member": "MoTe2 (P6_3/mmc)", "note": "It isn't settled in HSE06 and DD-RSH-CAM.", "r²SCAN+rVV10": 0.9}, {"member": "MoSe2 (P6_3/mmc)", "r²SCAN+rVV10": 0.98, "HSE06": 0.86, "DD-RSH-CAM": 0.81}, {"member": "MoS2 (P6_3/mmc)", "r²SCAN+rVV10": 0.76, "HSE06": 0.59, "DD-RSH-CAM": 0.61}, {"member": "MoS2 (R3m)", "r²SCAN+rVV10": 0.71, "HSE06": 0.57, "DD-RSH-CAM": 0.59}], "agreement": {"margin": 0.05, "all methods": {"on_each_member's_sign": {"agree": 3, "disagree": 0}, "on_each_pair's_order": {"agree": 2, "disagree": 0, "too_close_to_tell": 1}}, "HSE06 against r²SCAN+rVV10": {"on_each_member's_sign": {"agree": 3, "disagree": 0}, "on_each_pair's_order": {"agree": 2, "disagree": 0, "too_close_to_tell": 1}, "mean_difference": -0.143, "mean_absolute_difference_as_percent_of_the_mean_size": 17.6, "mean_absolute_difference_in_changes_between_members_as_percent_of_their_mean_size": 18.5}, "DD-RSH-CAM against r²SCAN+rVV10": {"on_each_member's_sign": {"agree": 3, "disagree": 0}, "on_each_pair's_order": {"agree": 2, "disagree": 0, "too_close_to_tell": 1}, "mean_difference": -0.147, "mean_absolute_difference_as_percent_of_the_mean_size": 18.0, "mean_absolute_difference_in_changes_between_members_as_percent_of_their_mean_size": 18.5}}}, {"quantity": "formation energy from the elements at 0 K, with the Fermi level in mid-gap, in eV", "methods_and_checks": ["The guest comes from its element at 0 K, and any atom that it replaces returns to its own, so no compound limits their chemical potentials. The Fermi level is in the middle of HSE06's gap, and each method has its own lowest charge there. The elements have r²SCAN's structures and magnetic orders in each method, but for weak moments and moves worth under 0.05 eV, and any change that r²SCAN found in a larger supercell is added in each. Unless it's noted otherwise, the r²SCAN and rev-vdW-DF2 values are VASP's, shifted by our DFT code's difference from it on single points in r²SCAN. The HSE06 value comes from the same code and supercells as its levels, with no dispersion forces. The rev-vdW-DF2 value comes from single points in VASP on r²SCAN's structures and spins, at each charge within 0.5 eV of the lowest in r²SCAN. HSE06's and rev-vdW-DF2's formation energies haven't been checked against measurements."], "members": [{"member": "MoTe2 (P6_3/mmc)", "r²SCAN+rVV10": 1.24, "rev-vdW-DF2": 1.24}, {"member": "MoSe2 (P6_3/mmc)", "note": "HSE06's value rests on elemental Mo and Rh, and a hybrid is poorly suited to a metal with partly filled d bands.", "r²SCAN+rVV10": 3.02, "HSE06": 2.73, "rev-vdW-DF2": 2.91}, {"member": "MoS2 (P6_3/mmc)", "note": "The charge in mid-gap is 0 in r²SCAN+rVV10, −1 in HSE06, −1 in rev-vdW-DF2. HSE06's value rests on elemental Mo and Rh, and a hybrid is poorly suited to a metal with partly filled d bands.", "r²SCAN+rVV10": 4.07, "HSE06": 3.84, "rev-vdW-DF2": 3.96}, {"member": "MoS2 (R3m)", "note": "The charge in mid-gap is 0 in r²SCAN+rVV10, −1 in HSE06, −1 in rev-vdW-DF2. HSE06's value rests on elemental Mo and Rh, and a hybrid is poorly suited to a metal with partly filled d bands.", "r²SCAN+rVV10": 4.07, "HSE06": 3.85, "rev-vdW-DF2": 3.95}], "agreement": {"margin": 0.1, "all methods": {"on_each_member's_sign": {"agree": 4, "disagree": 0}, "on_each_pair's_order": {"agree": 5, "disagree": 0, "too_close_to_tell": 1}}, "rev-vdW-DF2 against r²SCAN+rVV10": {"on_each_member's_sign": {"agree": 4, "disagree": 0}, "on_each_pair's_order": {"agree": 5, "disagree": 0, "too_close_to_tell": 1}, "mean_difference": -0.085, "mean_absolute_difference_as_percent_of_the_mean_size": 2.7, "mean_absolute_difference_in_changes_between_members_as_percent_of_their_mean_size": 3.8}, "HSE06 against r²SCAN+rVV10": {"on_each_member's_sign": {"agree": 3, "disagree": 0}, "on_each_pair's_order": {"agree": 2, "disagree": 0, "too_close_to_tell": 1}, "mean_difference": -0.247, "mean_absolute_difference_as_percent_of_the_mean_size": 6.6, "mean_absolute_difference_in_changes_between_members_as_percent_of_their_mean_size": 6.7}}}]}